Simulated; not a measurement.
{"material": "Ni₂In₃ on ZnTe(110)", "family": "metallic compounds on III–V and II–VI semiconductors", "design": {"semiconductor": "ZnTe", "face": "(110)", "contact": "Ni2In3"}, "name": "Ni₂In₃ on ZnTe(110)", "semiconductor": "ZnTe", "semiconductor_face": "(110)", "contact": "Ni2In3", "contact_structure": "relaxed from COD 1538148", "contact_space_group": "P-3m1", "spin": "none, so any magnetic order is left out", "terminating_element": null, "segregated_element": null, "method": "Periodic cells of alternating semiconductor and contact, each with two interfaces and its own orientation of the contact, which takes the strain. The learned potential PET-MAD chose each cell's endings and arrangement. Our DFT code then relaxed all but the semiconductor's middle in r²SCAN (PAW, 480 eV). A barrier joins r²SCAN's Fermi level to the bulk's HSE06 band edges through the electrostatic potential in that middle, with spin–orbit coupling in the valence edge. It and the interface energy are means of the cell's two interfaces. The interface energy is against the bulk semiconductor and the strained contact, whose strain energy is the learned potential's, at the chemical potentials given, which are in the middle of any range that is left free, and against the pure element for any added atoms. That with no reservoir has each cell at the potentials that favour it least, of those that the two crystals allow. A relaxation has settled once its forces are under 0.12 eV/Å and the next step promises under 0.03 eV, or once they are under 0.35 eV/Å and two steps have gained under 0.03 eV.", "check_against_measurements": {"summary": "This method failed its comparison with measurements on such contacts. Against 47 published barriers of cleanly laid contacts on III–V crystals, nearly all pure metals and two on an antimony-covered face, it was 0.30 eV off (root mean square), and 0.19 eV too low on average. The difference between two contacts on one crystal was 0.22 eV off, which is worse than the 0.17 eV of predicting none, though the difference between two semiconductors under one metal did beat that. These compounds, the ordered alloys and interface energies are unchecked. So these values are this method's, and aren't known to be a real contact's.", "properties": {}}, "notes": ["with one cell, the barrier is that of the arrangement found, and another search could give a different one", "every interface is clean and at 0 K; the search lets the outer 3 to 4 Å of each crystal mix, which for a reactive metal can take up most or all of the contact, as that may be only 11 Å thick", "the search is short and can miss the lowest arrangement, and the barriers have no image lowering or band bending", "the k-mesh is shifted to leave out the zone's centre, so states at a band's very edge aren't sampled; a negative barrier means that the Fermi level lies in the band, and its size is rough", "VASP supplied the band edges' small steps from the k-mesh to the true extrema, and the spin–orbit shift", "the comparison with measurements above has no II–VI crystal; in a separate one, electron barriers on ZnS, ZnTe and CdTe were nearly 0.4 eV too low"], "electron_barrier_eV": 1.1, "hole_barrier_eV": 0.86, "hse06_band_gap_eV": 1.96, "interface_energy_J_per_m2": 0.79, "interface_energy_with_no_reservoir_J_per_m2": 0.93, "values_are": "means over the cells", "cells_without_a_result": 0, "barrier_standard_error_eV": 0.14, "barrier_standard_error_is": "from the 0.14 eV by which such a contact's cells usually scatter", "chemical_potentials_against_the_elements_eV": {"Zn": -0.57, "Te": -0.57, "Ni": -0.28, "In": -0.19}, "cells": [{"contact_face": "(01-11)", "contact_strains_percent": [-1.4, -6.0], "area_angstrom2": 105.8, "formula": "In52Ni30Te48Zn47", "electron_barrier_eV": 1.1, "hole_barrier_eV": 0.86, "interface_energy_J_per_m2": 0.79, "k_mesh": [4, 2, 1], "largest_force_eV_per_angstrom": 0.054, "relaxation_settled": true, "thickest_mixed_layer_angstrom": 1.3, "contact_atoms": 82, "contact_atoms_over_3.6_angstrom_from_the_semiconductors": 60, "structure_from_the_learned_potential": {"lattice_angstrom": [[8.647, 0.0, 0.0], [0.0, 12.229, 0.0], [2.119, -5.546, 40.077]], "species": ["In", "In", "In", "In", "In", "In", "In", "In", "Ni", "Ni", "Ni", "Ni", "In", "In", "In", "In", "Ni", "Ni", "In", "In", "In", "In", "Zn", "Zn", "Zn", "Zn", "Te", "Te", "Te", "Te", "Te", "Te", "Te", "Te", "Zn", "Zn", "Zn", "Zn", "Zn", "Zn", "Zn", "Zn", "Te", "Te", "Te", "Te", "Te", "Te", "Te", "Te", "Zn", "Zn", "Zn", "Zn", "Te", "Te", "Te", "Te", "Zn", "Zn", "Zn", "Zn", "Te", "Te", "Te", "Te", "Zn", "Zn", "Zn", "Zn", "Te", "Te", "Te", "Te", "Zn", "Zn", "Zn", "Zn", "Te", "Te", "Te", "Te", "Zn", "Zn", "Zn", "Zn", "Te", "Te", "Te", "Te", "Zn", "Zn", "Zn", "Zn", "Te", "Te", "Te", "Te", "Zn", "Zn", "Zn", "Zn", "Zn", "Zn", "Zn", "Zn", "Te", "Te", "Te", "Te", "Te", "Te", "Te", "Te", "In", "Zn", "Zn", "In", "In", "In", "Zn", "In", "In", "In", "In", "Ni", "Ni", "Ni", "Ni", "In", "In", "In", "In", "Ni", "Ni", "Ni", "Ni", "In", "In", "In", "In", "In", "In", "In", "In", "Ni", "Ni", "Ni", "Ni", "In", "In", "In", "In", "Ni", "Ni", "Ni", "Ni", "In", "In", "In", "In", "In", "In", "In", "In", "Ni", "Ni", "Ni", "Ni", "In", "In", "In", "In", "Ni", "Ni", "Ni", "Ni"], "cartesian_positions_angstrom": [[2.18, 11.334, -17.12], [6.504, 11.328, -17.114], [4.341, 5.243, -17.115], [0.016, 5.243, -17.116], [2.177, 8.844, -15.931], [6.501, 8.838, -15.932], [4.343, 2.663, -15.888], [0.018, 2.664, -15.888], [2.181, 1.17, -15.718], [6.505, 1.17, -15.719], [4.341, 7.336, -15.606], [0.018, 7.336, -15.605], [4.345, 12.058, -14.812], [0.022, 12.059, -14.812], [6.506, 6.109, -14.744], [2.182, 6.111, -14.736], [4.344, 4.799, -14.471], [0.02, 4.8, -14.471], [2.179, 3.262, -13.924], [6.503, 3.263, -13.922], [4.334, 9.127, -13.642], [0.012, 9.129, -13.642], [0.03, 5.718, -12.298], [4.369, 5.713, -12.298], [4.322, 11.991, -12.052], [8.645, 11.991, -12.052], [2.151, 7.81, -11.881], [6.476, 7.807, -11.879], [6.486, 1.373, -11.763], [2.163, 1.372, -11.764], [8.649, 4.597, -9.83], [4.326, 4.596, -9.829], [8.645, 10.698, -9.715], [4.322, 10.698, -9.715], [2.164, 3.05, -9.684], [6.489, 3.05, -9.683], [2.16, 9.18, -9.644], [6.484, 9.178, -9.643], [0.003, 6.082, -7.599], [4.326, 6.082, -7.599], [8.648, 12.243, -7.553], [4.324, 12.243, -7.553], [2.164, 7.611, -7.551], [6.487, 7.61, -7.55], [2.162, 1.532, -7.542], [6.486, 1.531, -7.542], [0.0, 10.701, -5.405], [0.0, 4.586, -5.405], [4.324, 10.701, -5.405], [4.324, 4.586, -5.405], [2.162, 3.057, -5.405], [2.162, 9.172, -5.405], [6.486, 3.057, -5.405], [6.486, 9.172, -5.405], [2.162, 1.529, -3.243], [2.162, 7.643, -3.243], [6.486, 1.529, -3.243], [6.486, 7.643, -3.243], [4.324, 6.115, -3.243], [4.324, 0.0, -3.243], [0.0, 6.115, -3.243], [0.0, 0.0, -3.243], [4.324, 4.586, -1.081], [4.324, 10.701, -1.081], [0.0, 4.586, -1.081], [0.0, 10.701, -1.081], [6.486, 9.172, -1.081], [6.486, 3.057, -1.081], [2.162, 9.172, -1.081], [2.162, 3.057, -1.081], [6.486, 7.643, 1.081], [6.486, 1.529, 1.081], [2.162, 7.643, 1.081], [2.162, 1.529, 1.081], [0.0, 0.0, 1.081], [0.0, 6.115, 1.081], [4.324, 0.0, 1.081], [4.324, 6.115, 1.081], [0.0, 10.701, 3.243], [0.0, 4.586, 3.243], [4.324, 10.701, 3.243], [4.324, 4.586, 3.243], [2.162, 3.057, 3.243], [2.162, 9.172, 3.243], [6.486, 3.057, 3.243], [6.486, 9.172, 3.243], [2.162, 1.529, 5.405], [2.162, 7.643, 5.405], [6.486, 1.529, 5.405], [6.486, 7.643, 5.405], [4.324, 6.115, 5.405], [4.324, 0.0, 5.405], [0.0, 6.115, 5.405], [0.0, 0.0, 5.405], [8.646, 4.538, 7.494], [8.649, 10.657, 7.536], [4.321, 4.6, 7.546], [4.325, 10.662, 7.559], [2.18, 3.056, 7.563], [6.463, 3.058, 7.562], [6.485, 9.13, 7.611], [2.168, 9.128, 7.612], [8.643, 0.165, 9.472], [0.008, 6.088, 9.566], [4.32, 0.056, 9.617], [4.325, 6.152, 9.657], [2.178, 1.586, 9.755], [6.459, 1.587, 9.752], [6.532, 7.665, 9.878], [2.12, 7.669, 9.881], [8.641, 4.324, 11.655], [4.317, 4.36, 11.738], [8.632, 11.133, 11.792], [4.309, 10.825, 11.819], [8.614, 8.314, 12.301], [6.448, 2.666, 12.376], [2.174, 2.664, 12.378], [4.296, 7.433, 12.641], [6.376, 12.144, 13.319], [2.239, 12.14, 13.321], [8.627, 5.929, 13.68], [4.3, 3.54, 14.515], [8.625, 3.323, 14.554], [6.417, 9.415, 14.61], [2.176, 9.414, 14.616], [2.16, 1.921, 14.796], [6.449, 1.921, 14.797], [8.623, 7.949, 14.872], [4.3, 7.925, 15.088], [6.424, 6.608, 15.469], [2.175, 6.61, 15.473], [8.627, 0.634, 15.564], [4.303, 0.732, 15.623], [6.458, 11.596, 16.059], [2.147, 11.595, 16.06], [8.624, 5.438, 16.109], [4.3, 5.437, 16.279], [8.62, 10.021, 16.514], [6.446, 3.872, 16.555], [2.151, 3.871, 16.555], [4.299, 10.057, 16.554], [2.125, 1.315, 17.754], [4.299, 7.466, 17.77], [6.474, 1.315, 17.753], [8.621, 7.436, 17.705], [4.301, 12.027, 18.148], [6.466, 5.892, 18.128], [8.624, 12.005, 18.125], [2.135, 5.892, 18.128], [6.462, 10.727, 18.705], [8.624, 4.607, 18.707], [2.138, 10.726, 18.704], [4.3, 4.621, 18.77], [2.131, 3.331, 19.375], [4.301, 9.473, 19.374], [6.471, 3.331, 19.375], [8.624, 9.46, 19.34], [4.298, 1.796, 19.749], [6.474, 7.912, 19.725], [8.622, 1.782, 19.751], [2.122, 7.912, 19.724], [4.299, 11.47, 20.954], [6.47, 5.361, 20.925], [8.623, 11.455, 20.946], [2.129, 5.361, 20.925], [6.462, 9.915, 21.291], [8.624, 3.811, 21.272], [2.141, 9.915, 21.291], [4.3, 3.812, 21.29], [8.625, 8.616, 21.89], [2.136, 2.528, 21.929], [4.301, 8.615, 21.892], [6.462, 2.527, 21.928], [4.3, 1.253, 22.57], [6.465, 7.321, 22.627], [8.624, 1.247, 22.56], [2.138, 7.321, 22.628]]}, "structure_relaxed_in_r2scan": {"lattice_angstrom": [[8.647, 0.0, 0.0], [0.0, 12.229, 0.0], [2.121, -5.571, 40.133]], "species": ["In", "In", "In", "In", "In", "In", "In", "In", "Ni", "Ni", "Ni", "Ni", "In", "In", "In", "In", "Ni", "Ni", "In", "In", "In", "In", "Zn", "Zn", "Zn", "Zn", "Te", "Te", "Te", "Te", "Te", "Te", "Te", "Te", "Zn", "Zn", "Zn", "Zn", "Zn", "Zn", "Zn", "Zn", "Te", "Te", "Te", "Te", "Te", "Te", "Te", "Te", "Zn", "Zn", "Zn", "Zn", "Te", "Te", "Te", "Te", "Zn", "Zn", "Zn", "Zn", "Te", "Te", "Te", "Te", "Zn", "Zn", "Zn", "Zn", "Te", "Te", "Te", "Te", "Zn", "Zn", "Zn", "Zn", "Te", "Te", "Te", "Te", "Zn", "Zn", "Zn", "Zn", "Te", "Te", "Te", "Te", "Zn", "Zn", "Zn", "Zn", "Te", "Te", "Te", "Te", "Zn", "Zn", "Zn", "Zn", "Zn", "Zn", "Zn", "Zn", "Te", "Te", "Te", "Te", "Te", "Te", "Te", "Te", "In", "Zn", "Zn", "In", "In", "In", "Zn", "In", "In", "In", "In", "Ni", "Ni", "Ni", "Ni", "In", "In", "In", "In", "Ni", "Ni", "Ni", "Ni", "In", "In", "In", "In", "In", "In", "In", "In", "Ni", "Ni", "Ni", "Ni", "In", "In", "In", "In", "Ni", "Ni", "Ni", "Ni", "In", "In", "In", "In", "In", "In", "In", "In", "Ni", "Ni", "Ni", "Ni", "In", "In", "In", "In", "Ni", "Ni", "Ni", "Ni"], "cartesian_positions_angstrom": [[2.18, 11.362, -17.164], [6.504, 11.36, -17.165], [4.344, 5.264, -17.138], [0.016, 5.265, -17.138], [2.178, 8.887, -15.977], [6.502, 8.884, -15.977], [4.342, 2.697, -15.913], [0.018, 2.697, -15.913], [2.18, 1.221, -15.765], [6.504, 1.221, -15.767], [4.342, 7.374, -15.662], [0.019, 7.374, -15.662], [4.342, 12.075, -14.854], [0.019, 12.075, -14.854], [6.506, 6.152, -14.787], [2.182, 6.151, -14.784], [4.344, 4.84, -14.493], [0.019, 4.84, -14.493], [2.18, 3.271, -13.958], [6.503, 3.272, -13.957], [4.335, 9.071, -13.611], [0.006, 9.072, -13.611], [0.025, 5.577, -12.289], [4.366, 5.574, -12.288], [4.331, 11.992, -12.073], [8.652, 11.993, -12.073], [2.159, 7.81, -11.873], [6.484, 7.799, -11.864], [6.493, 1.378, -11.772], [2.169, 1.376, -11.774], [8.653, 4.566, -9.778], [4.328, 4.565, -9.778], [8.648, 10.714, -9.723], [4.325, 10.714, -9.723], [2.166, 3.022, -9.681], [6.491, 3.024, -9.679], [2.162, 9.2, -9.648], [6.486, 9.198, -9.646], [0.003, 6.095, -7.595], [4.326, 6.095, -7.595], [8.648, 12.245, -7.56], [4.325, 12.245, -7.561], [2.164, 7.623, -7.547], [6.488, 7.621, -7.546], [2.163, 1.523, -7.524], [6.487, 1.523, -7.524], [0.0, 10.701, -5.405], [0.0, 4.586, -5.405], [4.324, 10.701, -5.405], [4.324, 4.586, -5.405], [2.162, 3.057, -5.405], [2.162, 9.172, -5.405], [6.486, 3.057, -5.405], [6.486, 9.172, -5.405], [2.162, 1.529, -3.243], [2.162, 7.643, -3.243], [6.486, 1.529, -3.243], [6.486, 7.643, -3.243], [4.324, 6.115, -3.243], [4.324, 0.0, -3.243], [0.0, 6.115, -3.243], [0.0, 0.0, -3.243], [4.324, 4.586, -1.081], [4.324, 10.701, -1.081], [0.0, 4.586, -1.081], [0.0, 10.701, -1.081], [6.486, 9.172, -1.081], [6.486, 3.057, -1.081], [2.162, 9.172, -1.081], [2.162, 3.057, -1.081], [6.486, 7.643, 1.081], [6.486, 1.529, 1.081], [2.162, 7.643, 1.081], [2.162, 1.529, 1.081], [0.0, 0.0, 1.081], [0.0, 6.115, 1.081], [4.324, 0.0, 1.081], [4.324, 6.115, 1.081], [0.0, 10.701, 3.243], [0.0, 4.586, 3.243], [4.324, 10.701, 3.243], [4.324, 4.586, 3.243], [2.162, 3.057, 3.243], [2.162, 9.172, 3.243], [6.486, 3.057, 3.243], [6.486, 9.172, 3.243], [2.162, 1.529, 5.405], [2.162, 7.643, 5.405], [6.486, 1.529, 5.405], [6.486, 7.643, 5.405], [4.324, 6.115, 5.405], [4.324, 0.0, 5.405], [0.0, 6.115, 5.405], [0.0, 0.0, 5.405], [8.646, 4.547, 7.483], [8.648, 10.66, 7.529], [4.321, 4.606, 7.522], [4.323, 10.667, 7.554], [2.18, 3.065, 7.565], [6.463, 3.066, 7.564], [6.482, 9.13, 7.629], [2.167, 9.128, 7.63], [8.641, 0.196, 9.443], [0.001, 6.114, 9.553], [4.319, 0.08, 9.612], [4.318, 6.158, 9.628], [2.177, 1.602, 9.738], [6.459, 1.604, 9.737], [6.524, 7.674, 9.914], [2.119, 7.677, 9.918], [8.637, 4.355, 11.624], [4.314, 4.4, 11.705], [8.632, 11.165, 11.778], [4.309, 10.838, 11.807], [8.607, 8.362, 12.368], [6.457, 2.704, 12.398], [2.162, 2.703, 12.398], [4.292, 7.366, 12.682], [6.369, 12.138, 13.328], [2.244, 12.136, 13.329], [8.629, 5.906, 13.686], [4.301, 3.52, 14.507], [8.625, 3.298, 14.555], [6.412, 9.382, 14.615], [2.184, 9.381, 14.615], [2.162, 1.923, 14.789], [6.442, 1.923, 14.79], [8.622, 7.915, 14.892], [4.299, 7.904, 15.111], [6.42, 6.603, 15.503], [2.178, 6.604, 15.506], [8.626, 0.636, 15.58], [4.302, 0.742, 15.641], [6.455, 11.585, 16.02], [2.149, 11.585, 16.02], [8.623, 5.416, 16.087], [4.3, 5.414, 16.259], [8.623, 10.013, 16.496], [6.452, 3.852, 16.561], [2.148, 3.852, 16.561], [4.3, 10.048, 16.546], [2.126, 1.302, 17.75], [4.3, 7.451, 17.774], [6.476, 1.302, 17.749], [8.623, 7.431, 17.694], [4.301, 12.001, 18.163], [6.466, 5.867, 18.134], [8.624, 11.979, 18.137], [2.135, 5.867, 18.134], [6.462, 10.718, 18.718], [8.624, 4.604, 18.712], [2.138, 10.717, 18.717], [4.3, 4.604, 18.755], [2.128, 3.322, 19.393], [4.3, 9.463, 19.394], [6.473, 3.322, 19.393], [8.624, 9.453, 19.356], [4.3, 1.78, 19.763], [6.479, 7.91, 19.713], [8.624, 1.769, 19.764], [2.121, 7.91, 19.713], [4.3, 11.459, 20.988], [6.465, 5.367, 20.925], [8.624, 11.446, 20.98], [2.135, 5.367, 20.925], [6.46, 9.902, 21.304], [8.624, 3.809, 21.268], [2.14, 9.902, 21.304], [4.3, 3.81, 21.277], [8.624, 8.593, 21.887], [2.138, 2.528, 21.934], [4.3, 8.588, 21.891], [6.461, 2.527, 21.934], [4.3, 1.269, 22.594], [6.464, 7.318, 22.665], [8.624, 1.269, 22.584], [2.136, 7.318, 22.665]]}}], "notes_on_the_results": {"notes": ["the search could add or remove atoms at the chemical potentials given, as if from a reservoir, and the interface energy includes what that gained; had the two crystals been their only source, with pure elements left over, the same cells would give 0.93 J/m², or less if those elements reacted in turn", "the calculated gap is 0.2 to 0.4 eV narrower than the measured one"]}, "run_times": ["structure search with the learned potential PET-MAD, 2 runs (177 to 197 atoms): 1,328 to 1,365 s each on 16 vCPUs (AMD EPYC).", "r²SCAN relaxation in our DFT code (177 atoms): 196 s on 60 vCPUs (Intel Xeon).", "r²SCAN single point in our DFT code (177 atoms): 1,004 s on 60 vCPUs (Intel Xeon)."]}